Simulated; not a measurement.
{"formula": "Ca5Bi3F", "space_group": "I4/mcm", "property": "orbital make-up of the electronic states", "method": {"name": "r²SCAN+rVV10, with Löwdin's projections of the states", "program": "our DFT code", "known_error": "In our tests on 61 crystals, our DFT code and VASP agreed within 0.05 eV on a centre and 1 point on a share nine times in ten, but another choice of orbitals often changes a share by 10 to 60% of itself, and typically moves a centre by 0.1 eV, or by 0.3 for an early metal's d and 0.7 for a metal's p."}, "notes": ["Our DFT code projects the states on free atoms' orbitals, made orthogonal by Löwdin's method, and our own script averages over energy, so counts and shares are approximate.", "A shell's centre is the mean energy of the middle 80% of its filled states, over all its element's atoms, and its marks are the means around their 10% and 90% points. Its count includes its share of the bonds, so a formally empty shell has one too.", "What a shell has below the lowest energy that is counted, as in the 2s bands of N, O and F, is left out, so its count can be short.", "Energies are from the valence-band top, and states are counted down to −12 eV, or −17 for Bi 6s. A shell may have gaps between its marks, so its centre is a mean and needn't be a level. Weight in a distant band can pull a mark far out, and the centre too.", "The shares of the highest filled and the lowest empty state are means over any states that are degenerate with them. Those within 0.3 eV can differ, since a flatter band nearby can outweigh that state.", "The empty d shell of Ca is projected on for the shares, and not for the counts.", "The d shell of Ca is wide enough to take in part of the neighbours' states, so its weight in the filled states can be too high.", "These states are calculated without spin–orbit coupling, which would split Bi 6p, and could mix or swap the make-up of the band edges.", "The remaining notes are on the crystal's structure and ground state.", "Without spin–orbit coupling, the gap in r²SCAN+rVV10 of a compound of Pb, Bi or Po can be far wider than the real one, as it is in PbTe and Bi₂Te₃.", "With spin–orbit coupling a gap in r²SCAN+rVV10 is usually too narrow, so it needn't be nearer the real one than the gap without."], "caution": "Some of these results are doubtful; see the notes after them.", "structure": {"cell": {"a": 8.601, "c": 13.937}, "sites": [["Ca", "4c", 0, 0, 0], ["Ca", "16l", 0.1466, 0.6466, 0.1421], ["Bi", "4a", 0, 0, 0.25], ["Bi", "8h", 0.3429, 0.8429, 0], ["F", "4b", 0, 0.5, 0.25]], "relaxed_in": "r²SCAN+rVV10", "starting_structure": "a guess, made by putting other elements into another crystal's structure, and relaxing or resizing it with learned potentials"}, "values": {"filled_shells": {"Bi 6s": {"electrons_per_atom": 1.8, "centre_eV": -10.58, "lower_mark_eV": -11.0, "upper_mark_eV": -9.8}, "Bi 6p": {"electrons_per_atom": 4.9, "centre_eV": -2.05, "lower_mark_eV": -3.3, "upper_mark_eV": -0.9}, "F 2p": {"electrons_per_atom": 5.8, "centre_eV": -8.11, "lower_mark_eV": -8.2, "upper_mark_eV": -8.1}}, "shares_within_0.3_eV_of_the_valence_band_top_percent": {"Bi 6p": 71, "Ca 3d": 25, "F 2p": 1, "Bi 6s": 1, "the rest": 3}, "shares_within_0.3_eV_of_the_conduction_band_bottom_percent": {"Ca 3d": 43, "Bi 6s": 6, "Bi 6p": 5, "F 2p": 1, "the rest": 45}, "shares_of_the_highest_filled_state_percent": {"Bi 6p": 77, "Ca 3d": 18, "F 2p": 1, "the rest": 2}, "shares_of_the_lowest_empty_state_percent": {"Bi 6s": 22, "Ca 3d": 3, "Bi 6p": 3, "the rest": 73}}, "ground_state": {"method": "r²SCAN+rVV10", "program": "our DFT code", "energy_above_hull_meV_per_atom": 0, "magnetic_order": "none"}, "notes_on_the_results": {"notes": ["The rest of the states lies in shells that aren't named, such as most elements' outer s, or in no orbital, as between the atoms. At the conduction-band bottom it is so large that the named shells are a poor description. Most metals' empty p shells aren't projected on, so their neighbours' counts and shares take in part of that weight."]}, "run_times": {"this_property": ["Our DFT code, r²SCAN+rVV10 single point with density of states, 2 runs (18 atoms, 5×5×5 k-mesh, 8×8×8 k-mesh for the density of states): 37 to 39 s each on 16 vCPUs (AMD EPYC).", "Of these, the runs added for the analysis of the shells (methods run: r²SCAN+rVV10) used 9.9 vCPU-minutes.", "Of these, the runs added for the analysis of the band edges (methods run: r²SCAN+rVV10) used 10 vCPU-minutes.", "A calculation may also rest on runs that weren't added for it."]}}